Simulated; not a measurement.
{"material": "R-3 Pd₂₀Te₇(01-12) on Fm-3m HoAs(100)", "family": "joints between two conductors", "design": {"substrate": "HoAs", "film": "Pd20Te7", "fit": 1}, "method": "One abrupt interface between two stoichiometric slabs in vacuum, at 0 K, with the film strained to the substrate. Indices are on the axes of each space group's standard setting. Each crystal was relaxed beforehand in r²SCAN+rVV10 in VASP. The learned potential PET-MAD ranked its faces and endings, and with D3 chose the arrangement, and but for magnetic metals and some other magnets set the film's thinning and inner displacements and each slab's far face, which DFT holds as they are. r²SCAN+rVV10 in our DFT code (PAW, 480 eV, dipole correction) relaxed up to 6 Å on each side of the interface, and the same atoms of each slab alone, for up to three pairs of endings. The values are those of the pair with the highest work of separation less the cost of its two cuts, which is the potential's less what the bare slabs gain in DFT.", "check_against_measurements": {"summary": "The works were compared with published values for 30 pairs. The 6 pairs of solid elements, whose values rest on estimated surface energies, were 0.27 J/m² off (root mean square), but the 24 of a metal on a carbide, nitride or boride, mostly measured as liquid drops and then raised by 28% (the median by which the solid metals' calculated surface energies exceed their liquids' measured surface tensions), were 1.3 J/m² too high on average, and their differences hardly beat predicting none (1.15 against 1.26 J/m²). The work functions of 41 faces, nearly all of elements, were 0.31 eV off, and 0.11 eV too low on average. Works between other compounds, and the distance, are unchecked. About a fifth of the library was added after this comparison: most of its magnets, ordered alloys and semimetals, every crystal of over 24 atoms, and those with Pr, Nd or a noble gas.", "properties": {"work of separation": {"bar": "missed, with an error in a change of 1.18 J/m², against a bar of 0.45 and 1.44 for predicting no change", "least_change_taken_as_resolved": "1.45 J/m²"}, "contact potential": {"bar": "missed, with an error in a change of 0.41 eV, against a bar of 0.30 and 0.82 for predicting no change", "least_change_taken_as_resolved": "0.45 eV"}}}, "known_limit": "Where our DFT code holds a lanthanide's 4f shell in the core, it uses pslibrary's PAW files with an added f projector. That projector was set by agreement with VASP, so a repeat in VASP isn't wholly independent.", "warnings": ["The 4f electrons of Ho are held in the core, as for a trivalent atom, by pslibrary's PAW files with an added f projector that was set by agreement with VASP.", "Only those faces of Pd₂₀Te₇ that have small cells were tried, so it may have one of lower energy.", "Nothing tests how far the two crystals would react in time, or whether this interface could be grown. Other faces, endings or oxygen contents can give very different values."], "caution": "Some of these results are doubtful; see the notes after them.", "substrate": {"formula": "HoAs", "space_group": "Fm-3m", "lattice_lengths_A": [5.763, 5.763, 5.763], "face": "(100)", "cells_in_the_ending": 1, "outer_planes_before_relaxing": "HoAs, HoAs at 2.9 Å", "on_the_relaxed_bare_face": "each element's outermost atom lies at a depth of 0.0 Å for As and 0.2 Å for Ho", "bare_work_function_eV": 4.03}, "film": {"formula": "Pd20Te7", "space_group": "R-3", "lattice_lengths_A": [11.879, 11.879, 11.262], "face": "(01-12)", "cells_in_the_ending": 1, "outer_planes_before_relaxing": "Pd, PdTe at 0.6 Å, Pd₃Te at 1.1 Å, Pd₂ at 1.5 Å", "on_the_relaxed_bare_face": "each element's outermost atom lies at a depth of 0.0 Å for Pd and 0.4 Å for Te", "note": "The lattice lengths are the unstrained crystal's, and the bare levels the strained film's.", "bare_work_function_eV": 4.71}, "fit": "1 cell of Pd₂₀Te₇(01-12) on 6 of HoAs(100), with [01-1-1] along [011], in 99.7 Å² and 129 atoms; the film is strained by +4.2% and +2.9% in the plane and −4.7% along its normal", "values": {"work_of_separation_J_per_m2": 1.73, "shortest_distance_across_A": 2.44, "contact_potential_eV": 0.68}, "standard_errors": {}, "definitions": {"work_of_separation_J_per_m2": "The energy to part the interface into two relaxed slabs, with the film still strained.", "shortest_distance_across_A": "The shortest distance between an atom of the substrate and one of the film.", "contact_potential_eV": "The film's work function less the substrate's, on the bare faces that join."}, "search": ["the learned potential PET-MAD, with D3's dispersion, relaxed 30 placings of 3 pairs of endings, and has a work of separation of 1.70 J/m² for this one", "HoAs ends, before relaxing and in one cell of its face, in HoAs, HoAs at 2.9 Å", "Pd₂₀Te₇ ends, before relaxing and in one cell of its face, in Pd, PdTe at 0.6 Å, Pd₃Te at 1.1 Å, Pd₂ at 1.5 Å", "the potential has no spin, and was given Y in place of Ho"], "other_endings": ["in the same DFT with Pd₂₀Te₇ ending in PdTe, Pd₃Te at 0.6 Å, Pd₂ at 1.1 Å, Pd₃Te at 1.5 Å, which ranks 0.07 J/m² behind: contact potential +0.76 eV and work of separation 1.61 J/m², with a bare work function of 4.79 eV for Pd₂₀Te₇ and Pd–As nearest across (its joined cell's furthest atom, of Pd, moved 1.75 Å; less sure, for a rearranged joined cell)", "in the same DFT with Pd₂₀Te₇ ending in PdTe, Pd₂Te at 0.3 Å, Pd₂ at 0.8 Å, Pd₃Te at 1.2 Å, which ranks 0.16 J/m² behind: contact potential +0.79 eV and work of separation 1.58 J/m², with a bare work function of 4.82 eV for Pd₂₀Te₇ and Pd–As nearest across (its joined cell's furthest atom, of Pd, moved 1.57 Å; less sure, for a rearranged joined cell and a slab that may have changed form)"], "bonding": "shortest distance across 2.44 Å (Pd–As, the film's atom first); contacts within 1.17 times their covalent radii and 0.7 Å of both atoms' shortest: Pd–As 8.0 per nm² at 2.44–2.67 Å, Pd–Ho 9.0 per nm² at 2.82–3.16 Å, Te–Ho 3.0 per nm² at 2.96–3.36 Å", "structure": {"cell_A": [[8.151, 0.0, 0.0], [0.0, 12.226, 0.0], [0.0, 0.0, 38.4]], "symbols": "Ho As Ho As Ho As Ho As Ho As Ho As Ho As Ho As Ho As Ho As Ho As Ho As Ho As Ho As Ho As Ho As Ho As Ho As Ho As Ho As Ho As Ho As Ho As Ho As Te Pd Te Pd Pd Pd Pd Te Pd Pd Pd Pd Te Pd Pd Pd Pd Te Pd Pd Pd Pd Te Pd Te Pd Pd Te Pd Te Pd Pd Pd Pd Te Pd Pd Pd Pd Te Pd Pd Pd Pd Te Pd Pd Pd Pd Te Pd Te Pd Pd Te Pd Te Pd Pd Pd Pd Te Pd Pd Pd Pd Te Pd Pd Pd Pd Te Pd Pd Pd Pd Te Pd Te Pd Pd", "substrate_atoms": 48, "positions_from_the_learned_potential_A": [[2.04, 2.04, 7.37], [8.15, 0.01, 7.22], [8.15, 0.0, 10.17], [2.04, 2.04, 10.2], [2.04, 2.05, 13.09], [0.0, 12.23, 13.02], [0.0, 0.05, 15.87], [1.99, 2.04, 15.97], [2.04, 6.12, 7.37], [8.15, 4.08, 7.22], [8.15, 4.08, 10.17], [2.04, 6.12, 10.2], [2.04, 6.12, 13.14], [0.0, 4.09, 13.11], [0.0, 4.09, 16.02], [2.12, 6.1, 16.09], [2.04, 10.19, 7.37], [8.15, 8.16, 7.22], [8.15, 8.15, 10.17], [2.04, 10.19, 10.2], [2.03, 10.18, 13.07], [0.0, 8.14, 13.16], [0.06, 8.16, 16.2], [2.03, 10.2, 15.87], [6.11, 2.04, 7.37], [4.07, 0.01, 7.22], [4.07, 0.0, 10.17], [6.11, 2.04, 10.2], [6.11, 2.04, 13.04], [4.07, 12.23, 13.03], [4.06, 12.21, 15.9], [6.14, 2.01, 15.81], [6.11, 6.12, 7.37], [4.07, 4.08, 7.22], [4.07, 4.08, 10.17], [6.11, 6.12, 10.2], [6.12, 6.12, 13.14], [4.08, 4.09, 13.1], [4.07, 3.91, 16.02], [6.07, 6.13, 16.02], [6.11, 10.19, 7.37], [4.07, 8.16, 7.22], [4.07, 8.15, 10.17], [6.11, 10.19, 10.2], [6.12, 10.18, 13.08], [4.07, 8.14, 13.09], [4.08, 8.29, 15.99], [6.14, 10.21, 15.92], [5.79, 1.43, 31.18], [3.02, 2.74, 30.66], [7.2, 9.2, 30.87], [0.19, 2.23, 30.62], [4.64, 8.42, 30.58], [6.7, 6.55, 30.45], [4.51, 11.3, 30.22], [0.5, 4.82, 30.47], [1.57, 10.04, 30.03], [3.03, 5.46, 29.83], [7.42, 11.78, 30.11], [6.02, 3.78, 29.85], [2.01, 0.38, 29.86], [5.95, 9.43, 28.43], [4.5, 1.45, 28.79], [0.24, 7.94, 28.76], [1.68, 3.45, 28.36], [2.88, 8.1, 28.78], [7.29, 1.8, 28.17], [5.05, 6.56, 28.31], [7.63, 5.23, 28.0], [3.25, 10.61, 27.81], [4.32, 3.97, 27.88], [0.24, 10.7, 27.69], [5.87, 11.83, 27.44], [2.22, 6.02, 27.18], [2.11, 0.94, 27.26], [6.83, 7.55, 26.59], [4.22, 8.52, 26.24], [0.21, 3.12, 26.21], [1.28, 8.44, 26.2], [5.18, 1.88, 26.14], [7.75, 0.46, 25.78], [5.3, 5.29, 25.8], [1.72, 11.04, 25.52], [2.8, 3.78, 25.56], [4.46, 11.27, 25.3], [0.08, 5.68, 25.28], [7.2, 9.87, 25.19], [2.88, 6.59, 24.68], [6.73, 3.32, 24.15], [5.68, 7.51, 24.06], [1.31, 1.9, 24.05], [2.96, 9.4, 23.78], [4.05, 2.14, 23.82], [0.46, 7.9, 23.55], [6.17, 0.49, 23.57], [0.59, 11.31, 23.2], [4.49, 4.74, 23.15], [5.56, 10.06, 23.14], [1.55, 4.65, 23.1], [7.04, 5.66, 22.79], [3.4, 12.06, 22.77], [3.39, 7.18, 22.04], [8.05, 1.34, 21.93], [5.44, 2.46, 21.52], [1.44, 9.16, 21.45], [2.47, 2.33, 21.36], [6.19, 8.07, 21.47], [0.45, 6.59, 20.8], [6.7, 11.21, 21.02], [2.67, 4.94, 20.69], [3.95, 9.98, 20.81], [5.42, 5.47, 20.58], [1.63, 11.81, 20.64], [8.0, 3.86, 21.07], [4.22, 0.39, 20.13], [7.87, 8.86, 19.35], [0.25, 1.73, 19.29], [2.46, 7.97, 19.3], [4.13, 3.44, 19.12], [5.14, 8.2, 19.13], [2.74, 1.25, 18.22], [7.06, 6.41, 18.36], [1.5, 5.48, 18.41], [5.32, 10.69, 18.28], [6.73, 3.77, 18.79], [2.43, 10.59, 18.21], [8.03, 11.39, 18.68], [4.15, 6.07, 17.9], [5.68, 1.25, 18.13]], "relaxed_positions_A": [[2.04, 2.04, 7.37], [8.15, 0.01, 7.22], [8.15, 0.0, 10.17], [2.04, 2.04, 10.2], [2.05, 2.04, 13.05], [0.01, 12.22, 13.0], [0.02, 0.05, 15.81], [2.0, 2.04, 15.93], [2.04, 6.12, 7.37], [8.15, 4.08, 7.22], [8.15, 4.08, 10.17], [2.04, 6.12, 10.2], [2.04, 6.12, 13.1], [0.01, 4.08, 13.08], [0.01, 4.08, 15.96], [2.11, 6.09, 16.07], [2.04, 10.19, 7.37], [8.15, 8.16, 7.22], [8.15, 8.15, 10.17], [2.04, 10.19, 10.2], [2.04, 10.18, 13.05], [0.01, 8.14, 13.14], [0.05, 8.15, 16.16], [2.03, 10.18, 15.86], [6.11, 2.04, 7.37], [4.07, 0.01, 7.22], [4.07, 0.0, 10.17], [6.11, 2.04, 10.2], [6.11, 2.03, 13.02], [4.08, 12.22, 13.01], [4.08, 12.2, 15.86], [6.15, 1.99, 15.81], [6.11, 6.12, 7.37], [4.07, 4.08, 7.22], [4.07, 4.08, 10.17], [6.11, 6.12, 10.2], [6.13, 6.12, 13.1], [4.08, 4.08, 13.08], [4.09, 3.92, 15.96], [6.09, 6.13, 15.98], [6.11, 10.19, 7.37], [4.07, 8.16, 7.22], [4.07, 8.15, 10.17], [6.11, 10.19, 10.2], [6.12, 10.18, 13.05], [4.08, 8.14, 13.07], [4.09, 8.27, 15.93], [6.14, 10.19, 15.9], [5.73, 1.46, 31.12], [2.95, 2.78, 30.6], [7.14, 9.24, 30.81], [0.12, 2.27, 30.56], [4.58, 8.46, 30.52], [6.64, 6.59, 30.39], [4.45, 11.34, 30.16], [0.43, 4.85, 30.41], [1.51, 10.08, 29.97], [2.97, 5.49, 29.77], [7.35, 11.82, 30.05], [5.96, 3.82, 29.79], [1.94, 0.42, 29.8], [5.89, 9.47, 28.37], [4.44, 1.49, 28.73], [0.17, 7.98, 28.7], [1.61, 3.49, 28.3], [2.81, 8.14, 28.72], [7.23, 1.84, 28.11], [4.98, 6.6, 28.25], [7.57, 5.27, 27.94], [3.18, 10.65, 27.75], [4.25, 4.0, 27.82], [0.17, 10.74, 27.63], [5.8, 11.87, 27.38], [2.16, 6.06, 27.12], [2.05, 0.97, 27.2], [6.77, 7.59, 26.53], [4.15, 8.56, 26.18], [0.15, 3.16, 26.15], [1.21, 8.48, 26.14], [5.12, 1.92, 26.08], [7.68, 0.5, 25.72], [5.24, 5.32, 25.74], [1.66, 11.08, 25.46], [2.74, 3.82, 25.5], [4.4, 11.31, 25.24], [0.02, 5.71, 25.22], [7.13, 9.9, 25.13], [2.82, 6.63, 24.62], [6.66, 3.35, 24.09], [5.62, 7.55, 24.0], [1.24, 1.94, 23.99], [2.9, 9.44, 23.73], [3.99, 2.18, 23.76], [0.4, 7.93, 23.49], [6.11, 0.53, 23.51], [0.53, 11.35, 23.14], [4.43, 4.77, 23.09], [5.49, 10.1, 23.08], [1.48, 4.69, 23.04], [7.02, 5.71, 22.74], [3.32, 12.08, 22.71], [3.33, 7.22, 21.93], [8.01, 1.39, 21.85], [5.44, 2.49, 21.43], [1.4, 9.16, 21.39], [2.47, 2.36, 21.35], [6.25, 8.11, 21.41], [0.47, 6.64, 20.76], [6.63, 11.31, 20.94], [2.67, 4.95, 20.67], [3.89, 9.98, 20.77], [5.42, 5.47, 20.54], [1.55, 11.85, 20.59], [8.0, 3.91, 20.95], [4.18, 0.39, 20.13], [7.85, 8.89, 19.21], [0.34, 1.8, 19.16], [2.41, 8.03, 19.13], [4.11, 3.47, 19.05], [5.09, 8.16, 19.13], [2.81, 1.27, 18.14], [7.01, 6.41, 18.34], [1.48, 5.48, 18.37], [5.32, 10.64, 18.27], [6.69, 3.76, 18.73], [2.45, 10.67, 18.22], [7.97, 11.46, 18.64], [4.12, 6.07, 17.78], [5.75, 1.19, 18.17]], "largest_force_eV_per_A": 0.028}, "notes_on_the_results": {"warnings": ["HoAs has few states at its Fermi level, which its faces, strain or doping can therefore move, and it's calculated without spin–orbit coupling.", "The joined cell has rearranged, moving an atom of Pd in Pd₂₀Te₇ by 1.7 Å, and another search could end elsewhere.", "Alone, the slab of Pd₂₀Te₇ has rearranged, moving an atom of Pd by 1.8 Å. Its bare levels are that slab's, and the work is measured against it."]}, "run_times": ["structure search with the learned potential PET-MAD and D3 (129 atoms): 338 s on 16 vCPUs (AMD EPYC).", "r²SCAN+rVV10 relaxation of a slab in our DFT code, 7 runs (48 to 129 atoms): 60 to 890 s each on 16 vCPUs (AMD EPYC, Intel Xeon).", "r²SCAN+rVV10 single point of a slab in our DFT code, 6 runs (81 to 129 atoms): 219 to 1,168 s each on 60 vCPUs (Intel Xeon).", "r²SCAN+rVV10 single point of a slab in our DFT code (48 atoms): 324 s on 16 vCPUs (Intel Xeon)."]}